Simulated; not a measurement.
{"material": "amorphous Ga₂O₃ on GaSb", "family": "amorphous insulators on silicon, germanium and other cubic channels", "design": {"channel": "GaSb", "host": "Ga", "guest": null, "share": 0.3, "nitrogen": 0}, "what": "one periodic stack of amorphous Ga₂O₃ and GaSb(001), with two interfaces", "formula": "Ga122O123Sb40", "method": "A stack is periodic, with two abrupt interfaces on GaSb(001), and has no native oxide, interlayer, hydrogen or fixed charge. Both of the channel's faces end in Ga. The insulator has just enough extra anions to take the electrons of the faces' cut bonds. The insulator was melted and quenched between the faces by the learned potential PET-MAD, with every mass set to 25 u, under restraints that keep the channel whole, its back bonds free of anions, the anions apart and the film unpolarised. Then r²SCAN relaxed it for up to about eight steps at one k-point, with the channel's inner planes held, and lined up the two sides by the potentials at their atoms. The insulator's edges are medians over 6 cells of the glass alone, which PET-MAD quenched and r²SCAN relaxed. They are from PBE0 with 1/ε∞ of exact exchange, in one snapshot of PET-MAD's zero-point and 300 K vibrations. The channel's edges are HSE06's at r²SCAN's lattice, with the valence edge raised as spin–orbit coupling raises r²SCAN's. The code is our DFT code, but for the channel's lattice and spin–orbit shift and the glass's ε∞, which are VASP's.", "check_against_measurements": {"summary": "This method failed its check, against internal photoemission from one group on 12 channels and photoemission from seven groups on silicon. Between channels, a change in the insulator's conduction edge over the channel's valence edge was 0.68 eV off (root mean square), where 0.5 was allowed and predicting no change gives 0.70. A change of insulator was 0.69 eV off for electrons, against 0.64, and 0.87 for holes, against 0.92. Without silica, both were about twice as far off as predicting no change. Against internal photoemission, the conduction edges of insulators other than silica lay 0.5 eV too low on silicon, on average, and 0.5 eV too high on germanium. Barriers for holes were 0.7 eV too high on average, and Al₂O₃'s and HfO₂'s on silicon 0.9 to 2.3 eV too high. Nine of the alloy channels weren't compared, SiGe among them. The channel's gap, which the barrier for electrons subtracts, is unchecked, as are the density, the permittivity and the bonds.", "properties": {}}, "caveats": ["The potential feels no long-range field, and it sets where the ions near the interface end up, and so the interface's dipole. Melting eight pairs again in r²SCAN moved their mean barriers by up to 0.7 eV, and the standard errors leave that out.", "A stack has a gap if r²SCAN gives it over 0.3 eV at its one k-point. The others are averaged in, and the mean is unsound if they are the majority.", "By our own rule, a cell is partly crystallised if its cations' strongest Bragg peak is over half a perfect crystal's. Glassy ones have 0.15 to 0.4 of it, and some lie between.", "The hybrid's gaps of these glasses can miss those of real films by about 2 eV either way. Silica's is 9.9 eV against a measured 8.9 (Afanas'ev and Stesmans, 2000)."], "this_stack": {"electron_barrier_ev": -0.178, "hole_barrier_ev": 4.348, "r2scan_gap_at_one_k_point_ev": 0.31}, "mean_of_all_stacks": {"electron_barrier_ev": -0.024, "hole_barrier_ev": 4.194, "percent_with_a_gap": 70.0}, "partly_crystallised": false, "strongest_bragg_peak_of_the_cations": 0.16, "mean_atom_of_the_channel_faces": {"bonds_to_insulator_anions": 2.188, "bonds_to_insulator_cations": 0.188, "bonds_along_the_face": 0.0, "share_with_under_four_bonds": 0.0}, "largest_force_left_ev_angstrom": 0.065, "quench_ps": 15.0, "structure_from_learned_potential": {"lattice_angstrom": [[12.272, 0.0, 0.0], [0.0, 12.272, 0.0], [0.0, 0.0, 33.835]], "sites_fractional": [["Ga", 0.054, 0.0012, 0.4559], ["Ga", 0.2254, 0.2169, 0.4542], ["Ga", 0.9884, 0.5, 0.4641], ["Ga", 0.2239, 0.6619, 0.4626], ["Ga", 0.5133, 0.0148, 0.4621], ["Ga", 0.815, 0.276, 0.4532], ["Ga", 0.5378, 0.5234, 0.4565], ["Ga", 0.7385, 0.7284, 0.4469], ["Sb", 0.115, 0.368, 0.411], ["Sb", 0.386, 0.1294, 0.4111], ["Sb", 0.1446, 0.8502, 0.4118], ["Sb", 0.3802, 0.6096, 0.4103], ["Sb", 0.6451, 0.3734, 0.4119], ["Sb", 0.9006, 0.1171, 0.41], ["Sb", 0.6164, 0.8751, 0.4108], ["Sb", 0.8841, 0.6193, 0.405], ["Ga", 0.003, 0.251, 0.3619], ["Ga", 0.2541, 0.9952, 0.3664], ["Ga", 0.0041, 0.754, 0.3634], ["Ga", 0.2461, 0.4883, 0.3653], ["Ga", 0.5093, 0.2567, 0.365], ["Ga", 0.7532, 0.0012, 0.366], ["Ga", 0.4927, 0.7472, 0.3641], ["Ga", 0.7517, 0.5007, 0.3625], ["Sb", 0.125, 0.125, 0.3174], ["Sb", 0.375, 0.375, 0.3174], ["Sb", 0.125, 0.625, 0.3174], ["Sb", 0.375, 0.875, 0.3174], ["Sb", 0.625, 0.125, 0.3174], ["Sb", 0.875, 0.375, 0.3174], ["Sb", 0.625, 0.625, 0.3174], ["Sb", 0.875, 0.875, 0.3174], ["Ga", 0.0, 0.0, 0.272], ["Ga", 0.25, 0.25, 0.272], ["Ga", 0.0, 0.5, 0.272], ["Ga", 0.25, 0.75, 0.272], ["Ga", 0.5, 0.0, 0.272], ["Ga", 0.75, 0.25, 0.272], ["Ga", 0.5, 0.5, 0.272], ["Ga", 0.75, 0.75, 0.272], ["Sb", 0.125, 0.375, 0.2267], ["Sb", 0.375, 0.125, 0.2267], ["Sb", 0.125, 0.875, 0.2267], ["Sb", 0.375, 0.625, 0.2267], ["Sb", 0.625, 0.375, 0.2267], ["Sb", 0.875, 0.125, 0.2267], ["Sb", 0.625, 0.875, 0.2267], ["Sb", 0.875, 0.625, 0.2267], ["Ga", 0.0, 0.25, 0.1814], ["Ga", 0.25, 0.0, 0.1814], ["Ga", 0.0, 0.75, 0.1814], ["Ga", 0.25, 0.5, 0.1814], ["Ga", 0.5, 0.25, 0.1814], ["Ga", 0.75, 0.0, 0.1814], ["Ga", 0.5, 0.75, 0.1814], ["Ga", 0.75, 0.5, 0.1814], ["Sb", 0.125, 0.125, 0.136], ["Sb", 0.375, 0.375, 0.136], ["Sb", 0.125, 0.625, 0.136], ["Sb", 0.375, 0.875, 0.136], ["Sb", 0.625, 0.125, 0.136], ["Sb", 0.875, 0.375, 0.136], ["Sb", 0.625, 0.625, 0.136], ["Sb", 0.875, 0.875, 0.136], ["Ga", 0.0067, 0.9965, 0.0872], ["Ga", 0.2489, 0.2477, 0.0851], ["Ga", 0.005, 0.4987, 0.0896], ["Ga", 0.2431, 0.7557, 0.089], ["Ga", 0.5021, 0.005, 0.0879], ["Ga", 0.7534, 0.2452, 0.0901], ["Ga", 0.498, 0.5034, 0.0936], ["Ga", 0.7454, 0.754, 0.0917], ["Sb", 0.1237, 0.3812, 0.0384], ["Sb", 0.3908, 0.1309, 0.0371], ["Sb", 0.1487, 0.8938, 0.0405], ["Sb", 0.3801, 0.6269, 0.0476], ["Sb", 0.6349, 0.3917, 0.052], ["Sb", 0.8854, 0.1362, 0.0413], ["Sb", 0.6328, 0.8793, 0.0429], ["Sb", 0.882, 0.6397, 0.0492], ["Ga", 0.9729, 0.2901, 0.9887], ["Ga", 0.3433, 0.9946, 0.9766], ["Ga", 0.9919, 0.7839, 0.0069], ["Ga", 0.281, 0.495, 0.9985], ["Ga", 0.5012, 0.3031, 0.002], ["Ga", 0.7897, 0.9779, 0.0], ["Ga", 0.4797, 0.7718, 0.0031], ["Ga", 0.7738, 0.5031, 0.0069], ["O", 0.6955, 0.7303, 0.8104], ["O", 0.3402, 0.3678, 0.5706], ["Ga", 0.9194, 0.9508, 0.9302], ["Ga", 0.5393, 0.9883, 0.8407], ["Ga", 0.6541, 0.729, 0.572], ["O", 0.719, 0.5167, 0.811], ["O", 0.989, 0.1854, 0.6267], ["O", 0.4262, 0.9681, 0.5926], ["O", 0.1846, 0.926, 0.8528], ["Ga", 0.6445, 0.6394, 0.9343], ["O", 0.2435, 0.173, 0.9635], ["Ga", 0.4728, 0.5486, 0.864], ["O", 0.8862, 0.3349, 0.7591], ["O", 0.6151, 0.1171, 0.8845], ["O", 0.9032, 0.9222, 0.7324], ["Ga", 0.1196, 0.9153, 0.6305], ["Ga", 0.7242, 0.9572, 0.6096], ["O", 0.4183, 0.0556, 0.8647], ["Ga", 0.7394, 0.114, 0.9119], ["Ga", 0.7011, 0.6277, 0.7691], ["O", 0.7727, 0.6601, 0.5514], ["Ga", 0.3195, 0.2478, 0.683], ["Ga", 0.0744, 0.3871, 0.6913], ["O", 0.0409, 0.9827, 0.5893], ["Ga", 0.0584, 0.9064, 0.5426], ["Ga", 0.2704, 0.7352, 0.5519], ["Ga", 0.7462, 0.5495, 0.5132], ["O", 0.4305, 0.2508, 0.9129], ["Ga", 0.1752, 0.9717, 0.7995], ["O", 0.0863, 0.0643, 0.7679], ["O", 0.4757, 0.8764, 0.8106], ["Ga", 0.9248, 0.0905, 0.5864], ["O", 0.6211, 0.0579, 0.5786], ["O", 0.3725, 0.3782, 0.9803], ["Ga", 0.396, 0.123, 0.7507], ["O", 0.6591, 0.6165, 0.4742], ["O", 0.2539, 0.1177, 0.5594], ["O", 0.7624, 0.7269, 0.9427], ["O", 0.0009, 0.4114, 0.6452], ["O", 0.6412, 0.047, 0.8076], ["O", 0.8385, 0.0198, 0.6376], ["O", 0.5416, 0.7412, 0.9531], ["O", 0.697, 0.5128, 0.9591], ["O", 0.5384, 0.2333, 0.5263], ["Ga", 0.4373, 0.3282, 0.6093], ["O", 0.5163, 0.4019, 0.8421], ["O", 0.0618, 0.2368, 0.7059], ["O", 0.1416, 0.3573, 0.5788], ["Ga", 0.1527, 0.3016, 0.8536], ["Ga", 0.3982, 0.6075, 0.7677], ["O", 0.3862, 0.8026, 0.8922], ["Ga", 0.5202, 0.969, 0.5491], ["Ga", 0.667, 0.3925, 0.8368], ["O", 0.2452, 0.2956, 0.4975], ["Ga", 0.5351, 0.3651, 0.9116], ["Ga", 0.3045, 0.2907, 0.9417], ["Ga", 0.3821, 0.857, 0.6268], ["O", 0.9339, 0.8408, 0.8933], ["Ga", 0.5432, 0.9315, 0.6967], ["Ga", 0.9693, 0.564, 0.7568], ["O", 0.6337, 0.0277, 0.5016], ["O", 0.3063, 0.2842, 0.8335], ["Ga", 0.6717, 0.5137, 0.6809], ["Ga", 0.9539, 0.997, 0.7766], ["Ga", 0.1512, 0.111, 0.9266], ["Ga", 0.2711, 0.0123, 0.5179], ["Ga", 0.1334, 0.2018, 0.7529], ["O", 0.7772, 0.0008, 0.9438], ["Ga", 0.0589, 0.6804, 0.5926], ["O", 0.9534, 0.5053, 0.8075], ["O", 0.3094, 0.7098, 0.5028], ["O", 0.7258, 0.8002, 0.6155], ["Ga", 0.5021, 0.8547, 0.9187], ["Ga", 0.553, 0.1084, 0.6249], ["O", 0.9606, 0.2117, 0.5541], ["O", 0.8532, 0.3885, 0.9822], ["O", 0.4199, 0.9866, 0.5078], ["Ga", 0.7477, 0.6276, 0.8484], ["O", 0.3193, 0.552, 0.8628], ["O", 0.1057, 0.2865, 0.7953], ["Ga", 0.9706, 0.3504, 0.8031], ["O", 0.931, 0.6274, 0.6118], ["O", 0.2316, 0.1677, 0.6471], ["O", 0.1388, 0.4561, 0.8405], ["O", 0.817, 0.9828, 0.5626], ["Ga", 0.7539, 0.1358, 0.8259], ["Ga", 0.7437, 0.9283, 0.5185], ["O", 0.0801, 0.7019, 0.832], ["O", 0.6817, 0.3793, 0.8909], ["O", 0.6212, 0.6362, 0.8789], ["O", 0.4826, 0.5016, 0.9155], ["O", 0.8144, 0.2322, 0.931], ["O", 0.8899, 0.5841, 0.4975], ["Ga", 0.3898, 0.8663, 0.7664], ["O", 0.0093, 0.0611, 0.9153], ["O", 0.3665, 0.4578, 0.7825], ["O", 0.5919, 0.8728, 0.8736], ["O", 0.187, 0.0712, 0.4772], ["O", 0.0595, 0.4761, 0.7323], ["O", 0.8424, 0.651, 0.7499], ["O", 0.7422, 0.4219, 0.6417], ["O", 0.2378, 0.572, 0.9522], ["O", 0.9883, 0.9621, 0.5016], ["Ga", 0.4956, 0.6771, 0.698], ["Ga", 0.1464, 0.7353, 0.7833], ["O", 0.8052, 0.8136, 0.4908], ["O", 0.3008, 0.0607, 0.7951], ["Ga", 0.2386, 0.2679, 0.5481], ["O", 0.6846, 0.1718, 0.7307], ["Ga", 0.2636, 0.8774, 0.8967], ["Ga", 0.4242, 0.3322, 0.8044], ["O", 0.5564, 0.6233, 0.5703], ["Ga", 0.8302, 0.7134, 0.6398], ["O", 0.9961, 0.6934, 0.9608], ["O", 0.0405, 0.704, 0.7467], ["Ga", 0.8896, 0.7172, 0.5215], ["Ga", 0.1274, 0.6688, 0.9369], ["O", 0.9145, 0.8976, 0.9826], ["O", 0.4327, 0.9783, 0.7332], ["O", 0.3822, 0.5777, 0.7111], ["Ga", 0.56, 0.379, 0.5313], ["Ga", 0.3078, 0.1357, 0.8422], ["Ga", 0.7411, 0.3619, 0.9435], ["O", 0.6248, 0.2263, 0.6466], ["O", 0.2717, 0.198, 0.7326], ["O", 0.2515, 0.6297, 0.7829], ["Ga", 0.6659, 0.1635, 0.5331], ["O", 0.3689, 0.7372, 0.5951], ["O", 0.4808, 0.216, 0.7803], ["O", 0.6024, 0.9874, 0.6503], ["Ga", 0.0882, 0.1458, 0.6633], ["O", 0.0053, 0.7649, 0.5499], ["O", 0.8794, 0.6213, 0.8739], ["O", 0.7509, 0.2319, 0.5745], ["O", 0.0352, 0.2516, 0.9417], ["O", 0.989, 0.2992, 0.8579], ["O", 0.3368, 0.5299, 0.6235], ["O", 0.8956, 0.4093, 0.5788], ["O", 0.4677, 0.8147, 0.6705], ["O", 0.2179, 0.358, 0.9057], ["O", 0.4551, 0.171, 0.699], ["Ga", 0.7478, 0.2977, 0.7525], ["Ga", 0.8765, 0.4872, 0.6278], ["Ga", 0.5821, 0.2515, 0.6986], ["O", 0.4861, 0.474, 0.5023], ["O", 0.6624, 0.917, 0.7281], ["O", 0.1077, 0.5837, 0.4776], ["O", 0.4265, 0.3557, 0.6637], ["O", 0.1453, 0.7891, 0.9075], ["Ga", 0.6983, 0.0363, 0.7553], ["O", 0.7121, 0.414, 0.5277], ["Ga", 0.4608, 0.6102, 0.6088], ["O", 0.0239, 0.8979, 0.8078], ["Ga", 0.8897, 0.7106, 0.9196], ["Ga", 0.9446, 0.2078, 0.8995], ["O", 0.8316, 0.079, 0.7819], ["O", 0.7188, 0.2763, 0.8089], ["Ga", 0.3387, 0.4777, 0.6757], ["Ga", 0.2367, 0.4759, 0.5849], ["O", 0.244, 0.9856, 0.934], ["O", 0.5597, 0.3881, 0.5887], ["O", 0.0815, 0.5627, 0.9013], ["O", 0.5997, 0.3008, 0.9579], ["Ga", 0.4839, 0.1121, 0.9099], ["Ga", 0.9157, 0.771, 0.728], ["Ga", 0.2234, 0.503, 0.9003], ["Ga", 0.0212, 0.5695, 0.8511], ["O", 0.1787, 0.6098, 0.5697], ["Ga", 0.2549, 0.5087, 0.8148], ["O", 0.058, 0.9968, 0.6723], ["O", 0.6224, 0.8562, 0.5456], ["O", 0.4527, 0.74, 0.7475], ["Ga", 0.8472, 0.3135, 0.5354], ["O", 0.7785, 0.2085, 0.5001], ["Ga", 0.6852, 0.3214, 0.6092], ["O", 0.9074, 0.3722, 0.4824], ["O", 0.2113, 0.8862, 0.5434], ["O", 0.5471, 0.5927, 0.6551], ["O", 0.8381, 0.1124, 0.8689], ["O", 0.4798, 0.9958, 0.944], ["Ga", 0.0587, 0.8354, 0.8596], ["Ga", 0.0042, 0.3134, 0.5961], ["O", 0.2658, 0.9518, 0.6371], ["Ga", 0.3091, 0.0791, 0.6089], ["O", 0.9071, 0.8011, 0.6738], ["O", 0.3621, 0.8523, 0.9899], ["Ga", 0.5553, 0.7621, 0.8339], ["O", 0.6536, 0.3792, 0.7173], ["O", 0.483, 0.634, 0.8176], ["O", 0.4255, 0.1771, 0.613], ["O", 0.2258, 0.3816, 0.6819], ["O", 0.1828, 0.1564, 0.8736], ["Ga", 0.9124, 0.954, 0.6771], ["O", 0.8004, 0.5926, 0.6689], ["O", 0.2372, 0.8532, 0.7722], ["O", 0.6192, 0.6057, 0.7254], ["O", 0.1283, 0.772, 0.6253]]}, "structure_after_r2scan": {"lattice_angstrom": [[12.272, 0.0, 0.0], [0.0, 12.272, 0.0], [0.0, 0.0, 33.835]], "sites_fractional": [["Ga", 0.044, 0.9997, 0.4545], ["Ga", 0.2185, 0.2152, 0.453], ["Ga", 0.9773, 0.5015, 0.4632], ["Ga", 0.2167, 0.6608, 0.4613], ["Ga", 0.5029, 0.0119, 0.4612], ["Ga", 0.8073, 0.2734, 0.4522], ["Ga", 0.5306, 0.5189, 0.4543], ["Ga", 0.7284, 0.7281, 0.4457], ["Sb", 0.1081, 0.3653, 0.4114], ["Sb", 0.3827, 0.1319, 0.4115], ["Sb", 0.1426, 0.8502, 0.4123], ["Sb", 0.3734, 0.6058, 0.4102], ["Sb", 0.643, 0.3728, 0.4111], ["Sb", 0.8962, 0.1161, 0.4099], ["Sb", 0.6079, 0.8742, 0.4104], ["Sb", 0.879, 0.6228, 0.4051], ["Ga", 0.9997, 0.2478, 0.361], ["Ga", 0.2526, 0.995, 0.3663], ["Ga", 0.0044, 0.7548, 0.3631], ["Ga", 0.2416, 0.4846, 0.3647], ["Ga", 0.5086, 0.2563, 0.3643], ["Ga", 0.7502, 0.9992, 0.3658], ["Ga", 0.4877, 0.743, 0.3637], ["Ga", 0.7508, 0.5002, 0.3619], ["Sb", 0.125, 0.125, 0.3174], ["Sb", 0.375, 0.375, 0.3174], ["Sb", 0.125, 0.625, 0.3174], ["Sb", 0.375, 0.875, 0.3174], ["Sb", 0.625, 0.125, 0.3174], ["Sb", 0.875, 0.375, 0.3174], ["Sb", 0.625, 0.625, 0.3174], ["Sb", 0.875, 0.875, 0.3174], ["Ga", 0.0, 0.0, 0.272], ["Ga", 0.25, 0.25, 0.272], ["Ga", 0.0, 0.5, 0.272], ["Ga", 0.25, 0.75, 0.272], ["Ga", 0.5, 0.0, 0.272], ["Ga", 0.75, 0.25, 0.272], ["Ga", 0.5, 0.5, 0.272], ["Ga", 0.75, 0.75, 0.272], ["Sb", 0.125, 0.375, 0.2267], ["Sb", 0.375, 0.125, 0.2267], ["Sb", 0.125, 0.875, 0.2267], ["Sb", 0.375, 0.625, 0.2267], ["Sb", 0.625, 0.375, 0.2267], ["Sb", 0.875, 0.125, 0.2267], ["Sb", 0.625, 0.875, 0.2267], ["Sb", 0.875, 0.625, 0.2267], ["Ga", 0.0, 0.25, 0.1814], ["Ga", 0.25, 0.0, 0.1814], ["Ga", 0.0, 0.75, 0.1814], ["Ga", 0.25, 0.5, 0.1814], ["Ga", 0.5, 0.25, 0.1814], ["Ga", 0.75, 0.0, 0.1814], ["Ga", 0.5, 0.75, 0.1814], ["Ga", 0.75, 0.5, 0.1814], ["Sb", 0.125, 0.125, 0.136], ["Sb", 0.375, 0.375, 0.136], ["Sb", 0.125, 0.625, 0.136], ["Sb", 0.375, 0.875, 0.136], ["Sb", 0.625, 0.125, 0.136], ["Sb", 0.875, 0.375, 0.136], ["Sb", 0.625, 0.625, 0.136], ["Sb", 0.875, 0.875, 0.136], ["Ga", 0.0035, 0.9998, 0.0872], ["Ga", 0.2462, 0.2497, 0.0857], ["Ga", 0.0025, 0.5003, 0.09], ["Ga", 0.2378, 0.7599, 0.0894], ["Ga", 0.4993, 0.0071, 0.0884], ["Ga", 0.7498, 0.2481, 0.0905], ["Ga", 0.4941, 0.5081, 0.0933], ["Ga", 0.7416, 0.7562, 0.0922], ["Sb", 0.1168, 0.3792, 0.0379], ["Sb", 0.3837, 0.132, 0.0377], ["Sb", 0.1408, 0.8943, 0.0384], ["Sb", 0.3706, 0.6305, 0.0465], ["Sb", 0.6293, 0.3926, 0.0514], ["Sb", 0.8775, 0.1368, 0.0406], ["Sb", 0.6225, 0.877, 0.0427], ["Sb", 0.8751, 0.6384, 0.0497], ["Ga", 0.9642, 0.2871, 0.9887], ["Ga", 0.3263, 0.0149, 0.9728], ["Ga", 0.976, 0.7858, 0.0073], ["Ga", 0.2685, 0.4967, 0.9989], ["Ga", 0.4926, 0.3028, 0.0026], ["Ga", 0.7737, 0.9815, 0.0011], ["Ga", 0.4678, 0.7738, 0.0016], ["Ga", 0.7677, 0.5035, 0.0063], ["O", 0.67, 0.7376, 0.8097], ["O", 0.3198, 0.3685, 0.5696], ["Ga", 0.8992, 0.9508, 0.9308], ["Ga", 0.5052, 0.9826, 0.8399], ["Ga", 0.6351, 0.7258, 0.5714], ["O", 0.6982, 0.5234, 0.8106], ["O", 0.9667, 0.1847, 0.6265], ["O", 0.4054, 0.9661, 0.5918], ["O", 0.1578, 0.9267, 0.8528], ["Ga", 0.6142, 0.6293, 0.9329], ["O", 0.2457, 0.1683, 0.9585], ["Ga", 0.4558, 0.5524, 0.8638], ["O", 0.8612, 0.3333, 0.7609], ["O", 0.6074, 0.1397, 0.8818], ["O", 0.8793, 0.9271, 0.7337], ["Ga", 0.0968, 0.9165, 0.6311], ["Ga", 0.7046, 0.9556, 0.6092], ["O", 0.401, 0.0719, 0.8623], ["Ga", 0.7245, 0.1186, 0.9131], ["Ga", 0.6749, 0.6338, 0.7694], ["O", 0.753, 0.6574, 0.5505], ["Ga", 0.2955, 0.2471, 0.6826], ["Ga", 0.0503, 0.3875, 0.6911], ["O", 0.0227, 0.9834, 0.5888], ["Ga", 0.0421, 0.9068, 0.5419], ["Ga", 0.2516, 0.7348, 0.5511], ["Ga", 0.7347, 0.5462, 0.5115], ["O", 0.4187, 0.2698, 0.9089], ["Ga", 0.1462, 0.9731, 0.8002], ["O", 0.0562, 0.0684, 0.7697], ["O", 0.4475, 0.8725, 0.8098], ["Ga", 0.9059, 0.0899, 0.5855], ["O", 0.6018, 0.0549, 0.5789], ["O", 0.364, 0.3826, 0.9792], ["Ga", 0.3692, 0.1244, 0.7508], ["O", 0.6512, 0.6132, 0.4718], ["O", 0.2358, 0.1173, 0.5581], ["O", 0.7327, 0.7211, 0.9384], ["O", 0.979, 0.4105, 0.6445], ["O", 0.6056, 0.0489, 0.8079], ["O", 0.8161, 0.0184, 0.638], ["O", 0.5197, 0.7358, 0.9515], ["O", 0.6868, 0.5109, 0.959], ["O", 0.5239, 0.2308, 0.5245], ["Ga", 0.4167, 0.3264, 0.6079], ["O", 0.4983, 0.4092, 0.842], ["O", 0.0366, 0.2377, 0.7057], ["O", 0.1214, 0.3565, 0.5786], ["Ga", 0.1317, 0.3056, 0.8546], ["Ga", 0.374, 0.6086, 0.7681], ["O", 0.3623, 0.8125, 0.8899], ["Ga", 0.5022, 0.9659, 0.5491], ["Ga", 0.6493, 0.3993, 0.8371], ["O", 0.2211, 0.297, 0.4966], ["Ga", 0.5276, 0.3757, 0.9143], ["Ga", 0.2953, 0.2965, 0.9409], ["Ga", 0.3606, 0.8574, 0.6266], ["O", 0.9083, 0.8409, 0.8936], ["Ga", 0.5175, 0.9323, 0.6972], ["Ga", 0.9429, 0.5666, 0.7572], ["O", 0.6216, 0.0263, 0.5008], ["O", 0.283, 0.2879, 0.8331], ["Ga", 0.6486, 0.5128, 0.6808], ["Ga", 0.9225, 0.0027, 0.7795], ["Ga", 0.13, 0.1149, 0.9267], ["Ga", 0.2567, 0.0113, 0.5169], ["Ga", 0.1075, 0.2027, 0.7532], ["O", 0.7584, 0.0047, 0.9446], ["Ga", 0.0381, 0.6811, 0.5935], ["O", 0.935, 0.505, 0.8073], ["O", 0.298, 0.7042, 0.5034], ["O", 0.7066, 0.7989, 0.6149], ["Ga", 0.4661, 0.8615, 0.924], ["Ga", 0.532, 0.1067, 0.6245], ["O", 0.9433, 0.2112, 0.5537], ["O", 0.8502, 0.3916, 0.9804], ["O", 0.4058, 0.9852, 0.5071], ["Ga", 0.7267, 0.6371, 0.8477], ["O", 0.3031, 0.547, 0.8654], ["O", 0.084, 0.2922, 0.7945], ["Ga", 0.9478, 0.3502, 0.8041], ["O", 0.9095, 0.6276, 0.6125], ["O", 0.2083, 0.1678, 0.6462], ["O", 0.1195, 0.4593, 0.8421], ["O", 0.7991, 0.9825, 0.5626], ["Ga", 0.7125, 0.1382, 0.8304], ["Ga", 0.7276, 0.9257, 0.5183], ["O", 0.0552, 0.7041, 0.8321], ["O", 0.6705, 0.3882, 0.8906], ["O", 0.5963, 0.6457, 0.8754], ["O", 0.4853, 0.5173, 0.9169], ["O", 0.804, 0.2352, 0.9308], ["O", 0.8795, 0.5821, 0.4988], ["Ga", 0.3613, 0.8667, 0.7661], ["O", 0.9897, 0.0563, 0.9124], ["O", 0.3452, 0.4595, 0.7833], ["O", 0.5609, 0.8793, 0.875], ["O", 0.1769, 0.0701, 0.4755], ["O", 0.0285, 0.484, 0.7287], ["O", 0.8171, 0.6554, 0.7506], ["O", 0.7196, 0.4221, 0.6405], ["O", 0.2163, 0.5737, 0.9527], ["O", 0.9758, 0.9637, 0.5005], ["Ga", 0.4717, 0.6762, 0.6982], ["Ga", 0.1232, 0.7349, 0.784], ["O", 0.7915, 0.8126, 0.491], ["O", 0.273, 0.0623, 0.7948], ["Ga", 0.2178, 0.268, 0.547], ["O", 0.6601, 0.1721, 0.7309], ["Ga", 0.2357, 0.8781, 0.8974], ["Ga", 0.4045, 0.3356, 0.8061], ["O", 0.5347, 0.6225, 0.571], ["Ga", 0.8094, 0.7134, 0.6411], ["O", 0.9711, 0.6944, 0.9607], ["O", 0.016, 0.7057, 0.7478], ["Ga", 0.8728, 0.7153, 0.5221], ["Ga", 0.1029, 0.6682, 0.9382], ["O", 0.8966, 0.8985, 0.9829], ["O", 0.4047, 0.9792, 0.7329], ["O", 0.3603, 0.5742, 0.7113], ["Ga", 0.5449, 0.3766, 0.5296], ["Ga", 0.282, 0.1392, 0.8414], ["Ga", 0.7337, 0.3653, 0.9435], ["O", 0.6027, 0.2252, 0.6463], ["O", 0.2439, 0.1936, 0.7312], ["O", 0.2281, 0.6297, 0.7843], ["Ga", 0.6514, 0.1614, 0.5315], ["O", 0.3471, 0.737, 0.5953], ["O", 0.4532, 0.2206, 0.7792], ["O", 0.5778, 0.9865, 0.6508], ["Ga", 0.0652, 0.1462, 0.6635], ["O", 0.987, 0.7663, 0.5507], ["O", 0.858, 0.6245, 0.8726], ["O", 0.7331, 0.2289, 0.574], ["O", 0.0258, 0.2394, 0.9413], ["O", 0.9696, 0.3012, 0.8585], ["O", 0.3137, 0.5302, 0.6233], ["O", 0.876, 0.4087, 0.5782], ["O", 0.4448, 0.8139, 0.6704], ["O", 0.1977, 0.3586, 0.9072], ["O", 0.4308, 0.1729, 0.6992], ["Ga", 0.7226, 0.2964, 0.7537], ["Ga", 0.8545, 0.4865, 0.6271], ["Ga", 0.5598, 0.2504, 0.6983], ["O", 0.4739, 0.4716, 0.4999], ["O", 0.635, 0.9196, 0.7292], ["O", 0.0967, 0.5873, 0.4759], ["O", 0.4011, 0.3547, 0.662], ["O", 0.1211, 0.7854, 0.9068], ["Ga", 0.6695, 0.0377, 0.7574], ["O", 0.6971, 0.412, 0.5267], ["Ga", 0.4382, 0.6114, 0.6093], ["O", 0.9944, 0.9007, 0.8088], ["Ga", 0.8649, 0.7102, 0.9201], ["Ga", 0.9283, 0.2021, 0.8983], ["O", 0.798, 0.0798, 0.785], ["O", 0.6877, 0.2784, 0.809], ["Ga", 0.3156, 0.4769, 0.6754], ["Ga", 0.2156, 0.4757, 0.5842], ["O", 0.214, 0.9842, 0.9349], ["O", 0.5405, 0.3825, 0.5872], ["O", 0.0577, 0.563, 0.9018], ["O", 0.5904, 0.3012, 0.9574], ["Ga", 0.4729, 0.1315, 0.9055], ["Ga", 0.8923, 0.7756, 0.7301], ["Ga", 0.1991, 0.5039, 0.9017], ["Ga", 0.9983, 0.5717, 0.8515], ["O", 0.1578, 0.6108, 0.5702], ["Ga", 0.2373, 0.5103, 0.817], ["O", 0.034, 0.9979, 0.6725], ["O", 0.6054, 0.8543, 0.5453], ["O", 0.4225, 0.7411, 0.7461], ["Ga", 0.8308, 0.3131, 0.5343], ["O", 0.7647, 0.2072, 0.4991], ["Ga", 0.6659, 0.3181, 0.6086], ["O", 0.8941, 0.3722, 0.4821], ["O", 0.195, 0.8851, 0.5424], ["O", 0.5229, 0.5905, 0.6554], ["O", 0.8173, 0.1148, 0.868], ["O", 0.4606, 0.0211, 0.9401], ["Ga", 0.0316, 0.837, 0.8603], ["Ga", 0.9841, 0.3128, 0.596], ["O", 0.2436, 0.9519, 0.6361], ["Ga", 0.2869, 0.0788, 0.6079], ["O", 0.882, 0.8026, 0.6756], ["O", 0.3743, 0.8671, 0.9754], ["Ga", 0.5306, 0.7637, 0.8371], ["O", 0.6312, 0.3792, 0.7164], ["O", 0.4573, 0.6376, 0.817], ["O", 0.4045, 0.1752, 0.6121], ["O", 0.2021, 0.3816, 0.6823], ["O", 0.1587, 0.1586, 0.8726], ["Ga", 0.8881, 0.9556, 0.6785], ["O", 0.7761, 0.5918, 0.6691], ["O", 0.209, 0.8553, 0.7722], ["O", 0.5959, 0.6082, 0.7252], ["O", 0.1021, 0.7729, 0.6274]]}, "definitions": "The barrier for holes is the channel's valence edge less the insulator's, and that for electrons is the insulator's conduction edge less the channel's. By our own rule, the glass's valence edge passes over one filled level for every 20 anions, which in oxides usually puts it 0.2 to 0.7 eV under the highest, and with nitrogen can put it further. Its conduction edge passes over up to as many empty levels that are spread over fewer than ten atoms.", "run_times": ["r²SCAN and HSE06 on the channel's crystal in our DFT code (8 atoms): 64 s on 16 vCPUs (AMD EPYC).", "melt, quench and vibrations of the glass with PET-MAD, 6 runs (125 atoms): 2,142 to 2,286 s each on 4 vCPUs (AMD EPYC).", "r²SCAN relaxation of the glass in our DFT code, 6 runs (125 atoms): 135 to 645 s each on 16 vCPUs (AMD EPYC, Intel Xeon).", "levels of the glass in our DFT code, once with HSE06 and twice with dielectric-dependent PBE0, 6 runs (125 atoms): 434 to 827 s each on 16 vCPUs (AMD EPYC).", "melt and quench of the insulator on the channel with PET-MAD, 10 runs (285 atoms): 705 to 1,289 s each on 16 vCPUs (AMD EPYC, Intel Xeon).", "r²SCAN relaxation of the stack in our DFT code, 10 runs (285 atoms): 367 to 1,339 s each on 16 vCPUs (AMD EPYC, Intel Xeon)."]}